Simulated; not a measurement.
{"formula": "RbAsSeO6", "space_group": "P312", "property": "relaxed structure and formation energy", "method": {"name": "r²SCAN", "program": "dft", "known_error": "On oxides and halides in our tests, it missed measured formation enthalpies by 0.07 eV per atom and volumes by 1% on average. Its competing phases and elements may have used any of our builds. Put on one zero, their energies agreed within 0.13 meV per atom in nine of ten, but about one magnetic run in fifty ended in another state."}, "notes": ["A learned potential took the relaxation's first steps, and DFT finished it. No distortion of lower symmetry was looked for, except any that an order of spins or orbitals brings, so the crystal may be unstable against one.", "The hull is built from a list of measured and predicted phases of these elements, in the same method. Most of those were relaxed by a learned potential and then loosely by DFT, which in a few left the potential's cell as it was.", "Our list of phases has no other structure of this formula, so none was compared.", "The gap in r²SCAN is typically 20 to 30% too narrow, by our tests."], "values": {"formation_energy_eV_per_atom": -1.174, "energy_above_hull_meV_per_atom": 36, "cohesive_energy_eV_per_atom": 3.75, "band_gap_eV": 3.56, "gap_is_direct": false, "least_direct_gap_eV": 3.76, "density_g_per_cm3": 4.29, "volume_Å3_per_atom": 14.44, "magnetic_order": "none", "dimensions_of_bonding": 3, "is_polar": false, "nearest_neighbours_Å": {"Se–O": 1.81, "As–O": 1.84, "Rb–O": 2.86}, "neighbours": {"Rb": "6 O at 2.86 Å [6 more O at 3.70 Å]", "As": "6 O at 1.84 Å [AsO₆ octahedron, angles 80 to 98°]", "Se": "6 O at 1.81 Å [SeO₆ octahedron, angles 81 to 98°]", "O": "1 Se at 1.81 Å, 1 As at 1.84 Å (Se–O–As 99°) and 1 Rb at 2.86 Å"}, "lowest_mixture_of_other_formulas": [{"formula": "RbAs3O8", "space_group": "C2/c", "share_of_atoms": 0.444, "formation_energy_eV_per_atom": -1.436, "structure_is_by_analogy": true}, {"formula": "Rb2Se2O7", "space_group": "C2/c", "share_of_atoms": 0.407, "formation_energy_eV_per_atom": -1.21, "structure_is_from": "the Materials Project"}, {"formula": "SeO2", "space_group": "P4_2/mbc", "share_of_atoms": 0.111, "formation_energy_eV_per_atom": -0.705, "structure_is_from": "the Materials Project"}, {"formula": "O2", "space_group": "C2/m", "share_of_atoms": 0.037, "formation_energy_eV_per_atom": -0.028, "structure_is_from": "the Materials Project"}], "energy_above_that_mixture_meV_per_atom": 36}, "structure": {"cell": {"a": 4.821, "c": 6.456}, "sites": [["Rb", "1a", 0, 0, 0], ["As", "1d", "1/3", "2/3", 0.5], ["Se", "1f", "2/3", "1/3", 0.5], ["O", "6l", 0.3836, 0.005, 0.3401]], "relaxed_in": "r²SCAN", "before_relaxation": {"source": "a calculated one from the Alexandria database", "space_group": "P312", "cell": {"a": 4.907, "c": 6.518}, "sites": [["Rb", "1a", 0, 0, 0], ["As", "1d", "1/3", "2/3", 0.5], ["Se", "1f", "2/3", "1/3", 0.5], ["O", "6l", 0.386, 0.005, 0.3376]]}}, "notes_on_the_results": {"notes": ["Through its 6 O, As shares edges with 3 Se. Through its 6 O, Se shares edges with 3 As. That count leaves out Rb.", "The formation energy is relative to bcc Rb, black As (not its usual form), trigonal Se and O₂ molecules.", "No moments survive from a start with parallel spins.", "The band gap is indirect, from a point near k = (0.56, −0.11, 0.16) to Γ. The least direct gap lies at Γ. Here k is in the reciprocal axes of the conventional cell."]}, "run_times": {"relaxation_and_ground_state": ["The learned potential PET-MAD, first guess at the structure, which DFT may not use (9 atoms): 8 s on 4 vCPUs (AMD EPYC).", "r²SCAN single point, 2 runs (9 atoms): 9 s (81 k-points, spin-polarised) and 12 s (294 k-points) on 4 vCPUs (Intel Xeon).", "r²SCAN relaxation (9 atoms, 81 k-points, 5 steps): 9 s on 4 vCPUs (Intel Xeon).", "r²SCAN single point with band energies, 2 runs (9 atoms, 81 k-points): 6 s (bands at 71 k-points) and 10 s (bands at 14 k-points) on 4 vCPUs.", "Together these used 3.6 vCPU-minutes."]}}